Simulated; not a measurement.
{"formula": "Nb2Ru3Zn", "space_group": "Cmmm", "property": "electric field gradients and quadrupole couplings", "method": {"name": "r²SCAN", "program": "dft", "known_error": "In our tests on 74 crystals, 83 quadrupole couplings of various elements lay typically 10% from the measured ones, and within 25% four times in five, though small ones can be far off."}, "notes": ["The gradients are for atoms at rest. Vzz is the tensor's principal value of largest size. A coupling is the size of eQVzz/h, for the isotope's tabulated quadrupole moment Q (Stone, IAEA, INDC(NDS)-0833, 2021). A site's number counts its element's sites in the structure's order."], "caution": "Some of these results are doubtful; see the notes after them.", "values": {"sites": {"Nb": {"Vzz_1e21_V_per_m2": 1.94, "asymmetry": 0.66, "Vzz_axis": "along a", "isotope": "93Nb", "quadrupole_coupling_size_MHz": 15.0, "highest_NQR_line_MHz": 2.4}, "Ru1": {"Vzz_1e21_V_per_m2": -5.78, "asymmetry": 0.94, "isotope": "101Ru", "quadrupole_coupling_size_MHz": 64.3, "highest_NQR_line_MHz": 17.2}, "Ru2": {"Vzz_1e21_V_per_m2": 3.97, "asymmetry": 0.82, "isotope": "101Ru", "quadrupole_coupling_size_MHz": 44.1, "highest_NQR_line_MHz": 12.0}, "Zn": {"Vzz_1e21_V_per_m2": -1.74, "asymmetry": 0.81, "isotope": "67Zn", "quadrupole_coupling_size_MHz": 5.12, "highest_NQR_line_MHz": 1.4}}}, "structure": {"cell": {"a": 4.344, "b": 13.025, "c": 3.174}, "sites": [["Nb", "4i", 0, 0.341, 0], ["Ru", "2c", 0.5, 0, 0.5], ["Ru", "4j", 0, 0.1704, 0.5], ["Zn", "2a", 0, 0, 0]], "relaxed_in": "r²SCAN", "starting_structure": "a calculated one from the Alexandria database"}, "ground_state": {"method": "r²SCAN", "program": "dft", "energy_above_hull_meV_per_atom": 3, "magnetic_order": "none"}, "notes_on_the_results": {"notes": ["By Löwdin's projections, Nb's d orbitals hold 4.15 electrons, and dxy + dx²−y² − (dxz + dyz)/2 − dz² is +0.04, with z along the axis of Vzz. These counts move charge from anions to cations, so they compare only between sites with like neighbours, and to about 0.03 electron. A positive imbalance makes Vzz more positive, but uneven p orbitals, which aren't counted, often outweigh it.", "At Ru1, Ru2 and Zn, a coarser mesh of k-points may change the gradient by up to a quarter, or by 0.04 × 10²¹ V/m² where it is small.", "Where the asymmetry is near 1, Vzz's sign and axis say little."]}, "run_times": {"this_property": ["r²SCAN single point with electric field gradients (6 atoms, 4,500 k-points): 18 s on 16 vCPUs (AMD EPYC).", "r²SCAN single point with electric field gradients (6 atoms, 2,112 k-points): 35 s on 4 vCPUs (AMD EPYC).", "r²SCAN single point (6 atoms, 972 k-points): 26 s on 4 vCPUs (AMD EPYC).", "Together these used 8.9 vCPU-minutes."]}}